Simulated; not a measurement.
{"formula": "TlAlSe2", "space_group": "I4/mcm", "property": "Bader charges", "method": {"name": "r²SCAN+rVV10, with Bader's analysis of the density", "program": "our DFT code", "known_error": "In our tests on over 100 crystals, our DFT code's and VASP's mean charges of an element differed by 0.01 e in the median, and by about 0.3 e at most, in perchlorates, where our DFT code's match a calculation with all the electrons."}, "notes": ["A Bader charge is not an oxidation state: in a salt it's usually smaller, and in an alloy it also counts how the atoms share the space.", "Our own script averages the atoms' charges, and gives any maximum of the density on a bond between two like atoms of a non-metal or metalloid to those atoms.", "The values leave out spin–orbit coupling.", "The remaining notes are on the crystal's structure and ground state.", "The measured crystal that matches it was made under high pressure, and may be only metastable at normal pressure.", "Without spin–orbit coupling, a narrow gap in r²SCAN+rVV10 of a compound of Sb, Te, Hg or Tl can be too wide as well as too narrow.", "With spin–orbit coupling a gap in r²SCAN+rVV10 is usually too narrow, so it needn't be nearer the real one than the gap without."], "values": {"mean_charges_e": {"Tl": 0.58, "Al": 2.22, "Se": -1.4}, "mean_basin_volumes_Å3": {"Tl": 26.8, "Al": 6.3, "Se": 35.2}}, "structure": {"cell": {"a": 8.073, "c": 6.348}, "sites": [["Tl", "4a", 0, 0, 0.25], ["Al", "4b", 0, 0.5, 0.25], ["Se", "8h", 0.1593, 0.6593, 0]], "relaxed_in": "r²SCAN+rVV10", "starting_structure": "a calculated one from the Materials Project"}, "ground_state": {"method": "r²SCAN+rVV10", "program": "our DFT code", "energy_above_hull_meV_per_atom": 0, "magnetic_order": "none"}, "run_times": {"this_property": ["Our DFT code, r²SCAN+rVV10 single point with Bader charges (8 atoms, 192 k-points): 19 s on 4 vCPUs (AMD EPYC)."]}}